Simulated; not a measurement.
{"formula": "V2RhPd", "space_group": "P4/mmm", "property": "magnetocrystalline anisotropy and orbital moments", "method": {"name": "r²SCAN with spin–orbit coupling, in the projected form, by second variation, summed by tetrahedra, without the spins' canting", "program": "dft", "known_error": "On 20 ferromagnetic metals in our tests, given their measured structures and orders, it had the measured easy direction for 16 and the anisotropy constant within a factor of two for 10, but another order can reverse its sign. r²SCAN has no unique form for spins that can tilt. On 60 random magnets with small cells, in the DFT code but with smearing, older PAW data and coarser k-meshes, the spin–orbit part in its multicollinear form, which we trust less, differed from the projected form's by a median of 21%, and had the other sign for 6."}, "notes": ["In the calculated order, spins are opposed in all of the V–V pairs at 2.71 Å and in none at 3.76 Å. The real crystal's pattern can be another.", "The anisotropy is for 0 K, and includes the dipolar energy. We haven't tested the orbital moments against measurements.", "The remaining notes are on the crystal's structure and ground state.", "r²SCAN can give a metal moments that are too large, or that the real one lacks, and can choose the wrong order."], "structure": {"cell": {"a": 3.827, "c": 3.761}, "sites": [["V", "2e", 0, 0.5, 0.5], ["Rh", "1a", 0, 0, 0], ["Pd", "1c", 0.5, 0.5, 0]], "relaxed_in": "r²SCAN", "starting_structure": "a calculated one from the Alexandria database"}, "values": {"anisotropy_constant_MJ_per_m3": 0.42, "anisotropy_energy_meV_per_magnetic_atom": 0.072, "easy_axis": "c", "direction_is_clear_of_the_k_point_error": true, "orbital_moments_μB": {"spins along c": {"V": -0.01}, "spins along a": {"V": -0.007}}}, "ground_state": {"method": "r²SCAN", "program": "dft", "energy_above_hull_meV_per_atom": 70, "magnetic_order": "antiferromagnetic"}, "notes_on_the_results": {"notes": ["Spin–orbit coupling is added to the collinear state by second variation. In r²SCAN the spin moments within atomic spheres are V ±0.92 μB.", "The easy axis is c. Spins at right angles to it, along a, cost 0.072 meV per magnetic atom more, so K = 0.42 MJ/m³, to within about 0.03 from the k-points and how they are summed.", "In meV per magnetic atom, the energy along a less that along c is made of +0.055 from spin–orbit coupling in second variation with smearing, +0.010 from removing the smearing and +0.006 from the dipolar fields between the atoms (without a sample's shape). Half the change in each element's spin–orbit energy is V +0.010, Rh +0.033, Pd +0.011. That splits what two elements cause together equally between them, and would add up to the first part if second order were exact.", "Orbital moments are means over a site's atoms, projected on orthogonalised (Löwdin) atomic orbitals, in second variation, and positive where parallel to the atom's spin.", "The dipolar part is summed over the spin density of the run without spin–orbit coupling. It leaves out each atom's field on itself, taking an atom to be all the points that lie nearest to it.", "In its projected form, r²SCAN sees the spin density only along the direction that is being tested, so a tilt of the spins away from that direction has no exchange field. Symmetry lets the spins cant when they lie along some of these directions. The projected form leaves out the energy of that canting, which can exceed the whole anisotropy, and reverse its sign.", "The finest k-mesh has 5,488 points. The directions' energies are summed on it by tetrahedra, which have no smearing but converge more slowly with the k-mesh. The density, the spin and orbital moments and the elements' shares have a Gaussian smearing of 0.1 eV. The PAW data and the cutoff, of 495 eV, are the defaults of the DFT code."]}, "run_times": {"this_property": ["r²SCAN single point (4 atoms, 686 k-points, spin-polarised): 28 s on 4 vCPUs (Intel Xeon).", "NumPy and SciPy, dipolar sum over the spin density: 2 s on 4 vCPUs (Intel Xeon).", "r²SCAN single point with force-theorem magnetic anisotropy, continued from the converged state (4 atoms, 686 k-points, 5,488-point k-mesh for the non-self-consistent bands, spin-polarised): 2.0 min on 4 vCPUs (Intel Xeon).", "Together these used 10 vCPU-minutes."]}}